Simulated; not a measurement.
{"formula": "V6O7F5", "space_group": "P1", "property": "band gap", "method": {"name": "HSE06, without phonons or spin–orbit coupling", "program": "dft", "known_error": "In our tests on seven magnetic oxides of Ti or V, HSE06's gap was 0.9 to 2.2 eV wider than the measured one."}, "notes": ["The least direct gap is taken within one spin.", "HSE06 can hold up moments and open a false gap in a compound that is really a metal, as many with one d electron or a mixed valence are.", "Coordinates of k are in the reciprocal axes of the conventional cell.", "The remaining notes are on the crystal's structure and ground state.", "r²SCAN+U can choose the wrong magnetic order, or give one to a crystal that really has none."], "values": {"band_gap_eV": 1.54, "gap_type": "indirect", "valence_top_at": "zone-boundary point k = (0, 0.5, 0)", "conduction_bottom_at": "Γ", "least_direct_gap_eV": 1.68, "least_direct_gap_at": "zone-boundary point k = (0, 0.5, 0)", "sizes_of_the_largest_moments_within_atomic_spheres_μB": {"V": 1.55}}, "structure": {"cell": {"a": 4.632, "b": 5.515, "c": 7.575, "alpha": 85.55, "beta": 89.88, "gamma": 88.77}, "sites": [["V", "1a", 0, 0, 0], ["V", "1a", 0.0036, 0.6543, 0.3345], ["V", "1a", 0.0254, 0.3421, 0.645], ["V", "1a", 0.4716, 0.8226, 0.6722], ["V", "1a", 0.5308, 0.1824, 0.333], ["V", "1a", 0.5613, 0.5252, 0.9808], ["O", "1a", 0.2189, 0.6383, 0.5535], ["O", "1a", 0.3091, 0.8006, 0.9059], ["O", "1a", 0.318, 0.1321, 0.5601], ["O", "1a", 0.7085, 0.2164, 0.0901], ["O", "1a", 0.7266, 0.5341, 0.7624], ["O", "1a", 0.814, 0.7112, 0.1022], ["O", "1a", 0.8144, 0.3735, 0.4218], ["F", "1a", 0.2117, 0.9686, 0.2365], ["F", "1a", 0.2162, 0.3046, 0.8904], ["F", "1a", 0.3157, 0.4724, 0.2155], ["F", "1a", 0.7131, 0.8709, 0.4405], ["F", "1a", 0.8142, 0.0331, 0.759]], "relaxed_in": "r²SCAN+U (U = 1 eV on V)", "starting_structure": "a calculated one from the Materials Project"}, "ground_state": {"method": "r²SCAN+U", "program": "dft", "energy_above_hull_meV_per_atom": 28, "band_gap_eV": 0.29, "magnetic_order": "ferromagnetic"}, "notes_on_the_results": {"notes": ["Both edges belong to the majority spin."]}, "run_times": {"this_property": ["HSE06 single point with band energies, 2 runs (18 atoms, 40 k-points, spin-polarised): 1.8 min (bands at 4 k-points) and 2.9 min (bands at 7 k-points) on 16 vCPUs (Intel Xeon)."]}}